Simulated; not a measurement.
{"title": "Later ligand exchange, on hydroxylated hexagonal La₂O₃(0001), with 10.0 OH per nm²: first Hf(NMe₂)₄ binds at O–H and loses NMe₂ as HNMe₂; and in this step the grafted group loses NMe₂ as HNMe₂ to another O–H", "sort": "later ligand exchange", "process": "Steps of this sort occur in a precursor's half-cycle of atomic layer deposition. These molecules and this surface are one of many combinations that were calculated for comparison, and need not be a working process.", "equation": "O–H* + O–Hf(NMe₂)₃* → (O)₂Hf(NMe₂)₂* + HNMe₂", "notation": "A star marks what is bound to the surface. The atoms before a grafted atom count the surface's hydrogens that its ligands have taken, and it may be bonded to more. NMe₂ is dimethylamido.", "surface": "hydroxylated hexagonal La₂O₃(0001), with 10.0 OH per nm², carrying the product of O–H* + Hf(NMe₂)₄ → O–Hf(NMe₂)₃* + HNMe₂. Its Hf atom is bonded to one O and two OH of the face's own", "molecules": ["Hf(NMe₂)₄, tetrakis(dimethylamido)hafnium (TDMAH)", "HNMe₂, dimethylamine"], "series": [{"series": "on several surfaces: first Hf(NMe₂)₄ binds at X–H and loses NMe₂ as HNMe₂; and in this step the grafted group loses NMe₂ as HNMe₂ to another X–H", "what_changes": "the surface", "here": "hydroxylated hexagonal La₂O₃(0001), with 10.0 OH per nm²"}, {"series": "on hydroxylated hexagonal La₂O₃(0001), with 10.0 OH per nm²: first M(NMe₂)₄ binds at O–H and loses NMe₂ as HNMe₂; and in this step the grafted group loses NMe₂ as HNMe₂ to another O–H", "what_changes": "the central atom M", "here": "Hf"}, {"series": "on hydroxylated hexagonal La₂O₃(0001), with 10.0 OH per nm²: first HfL₄ binds at O–H and loses L as HL; and in this step the grafted group loses L as HL to another O–H", "what_changes": "the ligand L", "here": "NMe₂"}, {"series": "on hydroxylated hexagonal La₂O₃(0001), with 10.0 OH per nm²: first a precursor of Hf binds at O–H and loses NMe₂ as HNMe₂; and in this step the grafted group loses NMe₂ as HNMe₂ to another O–H", "what_changes": "the rest of the precursor", "here": "Hf(NMe₂)₄"}, {"series": "on hydroxylated hexagonal La₂O₃(0001), with 10.0 OH per nm²: Hf(NMe₂)₄ loses one NMe₂ after another, the first as it arrives from the gas", "what_changes": "the number of ligands already lost", "here": 1}], "method": {"slab": "The slab was cut from the bulk crystal, with 2 layers of five planes, of which the lowest is held. Water was split on it, at places that were sought with the learned potential PET-MAD and ranked in r²SCAN+rVV10. Its top layer is an oxyhydroxide, with one OH in twelve buried. Its back is bare and relaxed. The cell has r²SCAN+rVV10's own lattice constants. The ending has many forms. This is the lowest that a search found in this cell, and an adsorbate may bring about a lower one. For this record DFT relaxed all but the 45 held atoms of the slab's 135 (HfLa₃₆C₆H₂₉N₃O₆₀), in a periodic cell of 11.79 by 11.79 Å at 120° (1.20 nm²) that is 30 Å high.", "dft": "Plane-wave PAW DFT in our DFT code, with a cutoff of 540 eV (around which the plane waves fade out), the Γ point alone, Gaussian smearing of 0.01 eV and a dipole correction. Each gas is one molecule in a box, at the same cutoff. Structures were converged on r²SCAN+rVV10's own forces, to 0.03 eV/Å unless a doubt says otherwise, by our optimiser, in which a learned potential only chooses the next point. Each energy is then a single point with a search for lower electronic states, magnetic ones included. The values in HSE06-D3(BJ), rev-vdW-DF2, RPBE and ωB97M-V are such single points on r²SCAN+rVV10's structures, and not those methods' own minima or saddles. RPBE has no dispersion term, so can put a state that dispersion binds, as it does a large adsorbed molecule, far too high.", "search": "Paths were searched with the potential PET-MAD (PET-MAD-S 1.6, learned from r²SCAN without spin), with D3(BJ) added. From 33 choices of reacting atoms it relaxed 224 poses with the bonds half made, tried to climb from 32 of them to saddles, and drove the bonds from 20 other starts, and found 47 paths, repeats included. The choices were of these sorts: at an OH bonded to one Hf and two La, with that group's own hydrogen; at an OH bonded to one Hf and three La, with that group's own hydrogen; at an OH bonded to three La, with that group's own hydrogen; at an OH bonded to one Hf and two La, with the proton of a neighbour, an OH bonded to three La; at an OH bonded to three La, with the proton of a neighbour, an OH bonded to three La; at an OH bonded to one Hf and three La, with the proton of a neighbour, an OH bonded to one Hf and two La; at an OH bonded to one Hf and two La, with the proton of a neighbour, an OH bonded to one Hf and three La. A second learned potential made 187 further searches for saddles. The path that is given began as the second potential's proposal. 9 of the lowest paths were then tried in DFT. The record gives one that runs downhill from the gas if there is one, and otherwise the lowest, preferring those without side reactions. Each saddle has a negative curvature in DFT, and was followed down on both sides. A lower path, or another reaction altogether, may exist.", "zero_point_terms": "They are harmonic, from the vibrations of 20 atoms at and around the reacting bonds, with all the others held. Each is for r²SCAN+rVV10's own states, and needn't suit a method whose value is between others.", "warnings": "The optimiser's points go through the program's interface for dynamics, which can warn of a trajectory's energy whenever the search jumps to an unrelated structure. A real change of electronic state at a given structure shows against its single point, and is then listed as a doubt."}, "known_errors": ["This sort of step missed our check against measurements. Against 4 measured apparent activation energies, of silanes with silica's OH and of water with Al–CH₃, with zero-point terms added, r²SCAN+rVV10 was off by 0.27 eV on average (31% of their mean size), and too low in 2. On the same structures the error was 0.26 eV (30%) in HSE06-D3(BJ), 0.28 eV (33%) in rev-vdW-DF2, 0.48 eV (56%) in RPBE. Of 5 differences over 0.3 eV between those cases, r²SCAN+rVV10 had the right sign in 3, and was off by 0.45 eV (55%) on average. One reference was measured in supercritical CO₂, and one is our slope through two measured rates. No barrier of a metal precursor, or on a nitride, was checked. As a rough test of energies, one molecule's ligand exchanges in r²SCAN+rVV10 released this share of a whole cycle's measured heat, which includes the film's condensation: 72% for Al₂O₃.", "In 97 random steps of this kind, searched with one potential, a second search with twice the tries found a path more than 0.1 eV lower, or one with no barrier, in 16, where barriers averaged 0.9 eV. Three slower ones hadn't ended, and neither search can find a mechanism that wasn't among its routes.", "On our structures, mostly of non-metals, VASP's single points repeated 133 of r²SCAN+rVV10's barriers to 0.008 eV on average (1% of their mean size), and 159 reaction energies to 0.012 eV (1%). A finer k-mesh moved such values by under 0.01 eV on average (under 1%), and by 0.17 eV at most.", "Energies are electronic ones, extrapolated to no smearing, with no zero-point, thermal or entropy terms and no spin–orbit coupling. They hold for this slab and coverage, and the slab's size wasn't varied for this case."], "reacting_bonds": {"site_and_mechanism": "at an OH bonded to one Hf and two La, with the proton of a neighbour, an OH bonded to one Hf and three La", "bonds_to_form": ["H96–N110"], "bonds_to_break": ["O88–H96"], "bonds_free_to_break_or_stay": ["Hf108–N110"]}, "outcome": "One saddle was found on the path. The path's largest rise is from the path's end to the products apart.", "values": [{"quantity": "barrier", "definition": "The energy of the saddle less that of the surface before the step. The path itself starts 0.12 eV above the latter, and no barrier between those two was calculated.", "eV": {"r²SCAN+rVV10": 0.27, "HSE06-D3(BJ)": 0.24, "rev-vdW-DF2": 0.2, "RPBE": 0.18, "ωB97M-V": 0.37}, "agreement": "The slab's 4 methods with dispersion span 0.17 eV, or 63% of r²SCAN+rVV10's value.", "zero_point_term_to_add_eV": {"r²SCAN+rVV10": -0.1}}, {"quantity": "reverse barrier", "definition": "The energy of the saddle less that of the path's end.", "eV": {"r²SCAN+rVV10": 0.74, "HSE06-D3(BJ)": 0.67, "rev-vdW-DF2": 0.73, "RPBE": 0.81, "ωB97M-V": 0.83}, "agreement": "The slab's 4 methods with dispersion span 0.16 eV, or 22% of r²SCAN+rVV10's value.", "zero_point_term_to_add_eV": {"r²SCAN+rVV10": -0.19}}, {"quantity": "largest rise", "definition": "Each method's own largest rise from one state to a later one, between the reactants and the products, among the states that it calculated. In r²SCAN+rVV10 it's from the path's end to the products apart.", "eV": {"r²SCAN+rVV10": 0.73, "HSE06-D3(BJ)": 0.68, "rev-vdW-DF2": 0.59, "RPBE": 0.18, "ωB97M-V": 0.79}, "agreement": "The slab's 4 methods with dispersion span 0.20 eV, or 27% of r²SCAN+rVV10's value.", "zero_point_term_to_add_eV": {"r²SCAN+rVV10": -0.06}}, {"quantity": "reaction energy", "definition": "The energy of the products apart less that of the surface before the step. It's negative where the step releases energy. The surface after was relaxed from this path's end, and may not be in its lowest form.", "eV": {"r²SCAN+rVV10": 0.25, "HSE06-D3(BJ)": 0.25, "rev-vdW-DF2": 0.06, "RPBE": -0.93, "ωB97M-V": 0.33}, "agreement": "The slab's 4 methods with dispersion agree on the sign, and span 0.27 eV, or 108% of r²SCAN+rVV10's value. RPBE, without dispersion, has the opposite sign to r²SCAN+rVV10.", "zero_point_term_to_add_eV": {"r²SCAN+rVV10": 0.03}}, {"quantity": "reaction energy before anything leaves", "definition": "The energy of the path's end less that of the surface before the step.", "eV": {"r²SCAN+rVV10": -0.48, "HSE06-D3(BJ)": -0.43, "rev-vdW-DF2": -0.53, "RPBE": -0.63, "ωB97M-V": -0.46}, "agreement": "The slab's 4 methods with dispersion agree on the sign, and span 0.10 eV, or 21% of r²SCAN+rVV10's value. RPBE, without dispersion, has the same sign as r²SCAN+rVV10.", "zero_point_term_to_add_eV": {"r²SCAN+rVV10": 0.09}}, {"quantity": "desorption energy of what leaves", "definition": "The energy of the products apart less that of the path's end. It includes the surface's relaxation afterwards, and no barrier to it was searched for.", "eV": {"r²SCAN+rVV10": 0.73, "HSE06-D3(BJ)": 0.68, "rev-vdW-DF2": 0.59, "RPBE": -0.3, "ωB97M-V": 0.79}, "agreement": "The slab's 4 methods with dispersion agree on the sign, and span 0.20 eV, or 27% of r²SCAN+rVV10's value. RPBE, without dispersion, has the opposite sign to r²SCAN+rVV10.", "zero_point_term_to_add_eV": {"r²SCAN+rVV10": -0.06}}], "rate_constants": {"about": "log₁₀ of rates in s⁻¹ over one saddle at one site, by harmonic transition-state theory. Each takes its method's energies, and r²SCAN+rVV10's quantum vibrations of the atoms that the zero-point terms cover, with those under 50 cm⁻¹ raised to that. The spread is that of the methods with dispersion. It isn't the whole error, since tunnelling, other paths, anharmonic motion and the other atoms' entropy are left out. None is given where a barrier is too low for the theory, or from a molecule that the method binds by under 3kT. They haven't been checked against measurements, and aren't rates of growth or etching.", "tables": [{"of": "From the surface before the step over the saddle. Another stretch of the step rises by more than this barrier, so the whole step can be slower.", "rates": [{"celsius": 100, "log10_per_second": {"r²SCAN+rVV10": 10.3, "HSE06-D3(BJ)": 10.6, "rev-vdW-DF2": 11.2, "RPBE": 11.5, "ωB97M-V": 8.9}, "spread_in_decades": 2.3}, {"celsius": 200, "log10_per_second": {"r²SCAN+rVV10": 10.8, "HSE06-D3(BJ)": 11.1, "rev-vdW-DF2": 11.5, "RPBE": 11.8, "ωB97M-V": 9.7}, "spread_in_decades": 1.8}, {"celsius": 300, "log10_per_second": {"r²SCAN+rVV10": 11.2, "HSE06-D3(BJ)": 11.4, "rev-vdW-DF2": 11.7, "RPBE": 11.9, "ωB97M-V": 10.3}, "spread_in_decades": 1.4}, {"celsius": 400, "log10_per_second": {"r²SCAN+rVV10": 11.4, "HSE06-D3(BJ)": 11.6, "rev-vdW-DF2": 11.9, "RPBE": 12.0, "ωB97M-V": 10.6}, "spread_in_decades": 1.3}]}, {"of": "Backwards from the path's end over the saddle. The molecule can desorb instead, so this doesn't rank gases by how readily they react.", "rates": [{"celsius": 100, "log10_per_second": {"r²SCAN+rVV10": 5.0, "HSE06-D3(BJ)": 5.9, "rev-vdW-DF2": 5.1, "RPBE": null, "ωB97M-V": 3.8}, "spread_in_decades": 2.1}, {"celsius": 200, "log10_per_second": {"r²SCAN+rVV10": 6.6, "HSE06-D3(BJ)": 7.3, "rev-vdW-DF2": 6.7, "RPBE": null, "ωB97M-V": 5.7}, "spread_in_decades": 1.6}, {"celsius": 300, "log10_per_second": {"r²SCAN+rVV10": 7.7, "HSE06-D3(BJ)": 8.3, "rev-vdW-DF2": 7.8, "RPBE": null, "ωB97M-V": 6.9}, "spread_in_decades": 1.4}, {"celsius": 400, "log10_per_second": {"r²SCAN+rVV10": 8.4, "HSE06-D3(BJ)": 9.0, "rev-vdW-DF2": 8.5, "RPBE": null, "ωB97M-V": 7.8}, "spread_in_decades": 1.2}]}]}, "notes": ["A separate search over sites and conformers found no product of this equation alone that lies more than 0.05 eV below this path's."], "states": {"about": "All of these are r²SCAN+rVV10's, unless a key names another method. An atom's number is its place in the cell, and a bonded neighbour is any atom within about 1.3 times the sum of the covalent radii, which at a saddle can be a mere contact. Energies count from the surface before the step, with any arriving gas far away. An imaginary wavenumber is from DFT's curvature along a direction that the optimiser's model gave, so its size is a lower limit. Stiff vibrations are the harmonic ones above 1300 cm⁻¹, of the atoms around the reacting bonds alone. A slab's gap and edges are those of the whole thin slab at its k-points, surface states and underside included, so they aren't the material's own. Where a molecule has no bound empty level, its LUMO is a state of its box. The dipole is the whole cell's, and is positive where its positive end is on top.", "in_order": [{"state": "the surface before the step", "is": "a minimum", "energy_eV": 0.0, "lengths_Å": {"H96–N110": 2.3, "O88–H96": 0.97, "Hf108–N110": 2.15}, "bonded_neighbours_Å": {"O88": "H96 0.97, Hf108 2.40, La80 2.71, La76 2.76, La74 3.00", "H96": "O88 0.97", "Hf108": "O93 2.00, O100 2.21, O88 2.40, N128 2.09, N110 2.15, N119 2.17", "N110": "C111 1.43, C109 1.45, Hf108 2.15"}, "bader_charges_e": {"O88": -1.32, "H96": 0.54, "Hf108": 2.59, "N110": -1.25}, "gap_eV": {"r²SCAN+rVV10": 2.88, "HSE06-D3(BJ)": 3.61}, "band_edges_from_the_vacuum_eV": {"r²SCAN+rVV10": {"highest_filled": -4.39, "lowest_empty": -1.5}, "HSE06-D3(BJ)": {"highest_filled": -4.98, "lowest_empty": -1.37}}, "dipole_e_Å": 0.11}, {"state": "the path's start", "is": "a minimum", "energy_eV": 0.12, "lengths_Å": {"H96–N110": 2.25, "O88–H96": 0.97, "Hf108–N110": 2.18}}, {"state": "the saddle", "is": "a saddle", "energy_eV": 0.27, "lengths_Å": {"H96–N110": 1.4, "O88–H96": 1.15, "Hf108–N110": 2.39}, "angles_deg": {"O88–H96–N110": 151, "Hf108–N110–H96": 66}, "imaginary_wavenumber_per_cm": 676, "bonded_neighbours_Å": {"O88": "H96 1.15, Hf108 2.18, La76 2.55, La80 2.71", "H96": "O88 1.15, Hf108 2.22", "Hf108": "O93 1.97, O88 2.18, O100 2.23, N128 2.09, N119 2.14, N110 2.39, H96 2.22", "N110": "C111 1.44, C109 1.45, Hf108 2.39"}, "bader_charges_e": {"O88": -1.36, "H96": 0.55, "Hf108": 2.6, "N110": -1.23}, "gap_eV": {"r²SCAN+rVV10": 2.77, "HSE06-D3(BJ)": 3.51}, "dipole_e_Å": 0.1}, {"state": "the path's end", "is": "a minimum", "energy_eV": -0.48, "lengths_Å": {"H96–N110": 1.02, "O88–H96": 2.5, "Hf108–N110": 2.52}, "bonded_neighbours_Å": {"O88": "Hf108 2.02, La76 2.44, La74 2.77, La80 2.89", "H96": "N110 1.02", "Hf108": "O93 1.97, O88 2.02, O100 2.22, N119 2.14, N128 2.15, N110 2.52", "N110": "H96 1.02, C111 1.46, C109 1.47, Hf108 2.52"}, "bader_charges_e": {"O88": -1.36, "H96": 0.38, "Hf108": 2.58, "N110": -1.09}, "gap_eV": {"r²SCAN+rVV10": 2.53, "HSE06-D3(BJ)": 3.24}, "dipole_e_Å": 0.28}, {"state": "the surface after the step", "is": "a minimum", "stiff_vibrations_per_cm": [3840], "bonded_neighbours_Å": {"O88": "Hf108 1.95, La76 2.48, La80 2.63", "Hf108": "O88 1.95, O93 1.96, O100 2.22, N128 2.10, N119 2.15"}, "bader_charges_e": {"O88": -1.34, "Hf108": 2.53}, "gap_eV": {"r²SCAN+rVV10": 2.82, "HSE06-D3(BJ)": 3.5}, "band_edges_from_the_vacuum_eV": {"r²SCAN+rVV10": {"highest_filled": -4.23, "lowest_empty": -1.41}, "HSE06-D3(BJ)": {"highest_filled": -4.84, "lowest_empty": -1.33}}, "dipole_e_Å": 0.23}, {"state": "the leaving gas", "is": "a molecule of C₂H₇N", "lengths_Å": {"H96–N110": 1.01}, "bonded_neighbours_Å": {"H96": "N110 1.01", "N110": "H96 1.01, C111 1.45, C109 1.45"}, "bader_charges_e": {"H96": 0.34, "N110": -1.03}, "homo_lumo_gap_eV": {"r²SCAN+rVV10": 5.15, "HSE06-D3(BJ)": 5.6}}]}, "structures": {"about": "Positions in Å of the reacting groups and the atoms that hold them, with the vacuum along +z. The slab is periodic in its plane, so two bonded atoms may be printed a cell apart. The minima and saddles are r²SCAN+rVV10's.", "the path's start": "La74 2.15 8.05 15.86; La76 0.00 4.60 16.05; La80 -2.11 8.01 15.82; O88 -0.14 6.98 17.42; O93 1.30 9.71 17.34; H96 -0.72 6.59 18.09; O100 -1.33 9.66 17.62; Hf108 0.31 8.76 18.81; C109 -1.46 6.31 20.22; N110 -1.21 7.71 19.98; C111 -2.33 8.47 20.47; H112 -2.38 5.93 19.71; H113 -0.63 5.68 19.89; H114 -1.62 6.09 21.29; H115 -2.14 9.54 20.38; H116 -2.55 8.26 21.53; H117 -3.28 8.25 19.92; N119 2.12 7.66 19.29; N128 0.39 10.28 20.22", "the saddle": "La74 2.18 8.06 15.74; La76 -0.02 4.72 16.27; La80 -2.12 7.99 15.83; O88 -0.26 6.94 17.49; O93 1.37 9.62 17.37; H96 -1.03 6.92 18.35; O100 -1.29 9.60 17.62; Hf108 0.37 8.61 18.74; C109 -1.19 6.12 20.46; N110 -1.41 7.29 19.64; C111 -2.60 7.97 20.10; H112 -2.10 5.48 20.50; H113 -0.38 5.51 20.05; H114 -0.93 6.36 21.50; H115 -2.82 8.85 19.49; H116 -2.50 8.32 21.14; H117 -3.50 7.32 20.09; N119 2.09 7.56 19.46; N128 0.18 10.01 20.27", "the path's end": "La74 2.12 8.00 15.78; La76 0.01 4.78 16.34; La80 -2.11 8.01 15.79; O88 0.09 6.99 17.37; O93 1.40 9.64 17.40; H96 -1.98 7.01 18.77; O100 -1.31 9.52 17.62; Hf108 0.39 8.52 18.66; C109 -1.24 6.09 20.40; N110 -1.58 7.31 19.66; C111 -2.59 8.09 20.37; H112 -2.14 5.51 20.67; H113 -0.59 5.47 19.79; H114 -0.71 6.35 21.31; H115 -2.84 8.98 19.80; H116 -2.19 8.41 21.33; H117 -3.51 7.51 20.56; N119 2.03 7.54 19.61; N128 0.11 9.91 20.28"}, "run_times": ["search for the lowest product with the learned potential PET-MAD and D3(BJ), 2 runs (135 to 145 atoms): 665 to 954 s each on 16 vCPUs (AMD EPYC).", "first guesses at the step's saddles with the learned potential PET-MAD and D3(BJ), 2 runs (135 to 145 atoms): 728 to 1,669 s each on 16 vCPUs (AMD EPYC, Intel Xeon).", "relaxations with a learned potential, and not DFT, 2 runs (125 to 135 atoms): 26 to 52 s each on one shared H100.", "checks of the proposed structures with the learned potential PET-MAD and D3(BJ), 3 runs (135 to 145 atoms): 107 to 243 s each on 8 vCPUs (AMD EPYC).", "r²SCAN+rVV10 relaxation in our DFT code, with the learned potential PET-MAD choosing the steps, 11 runs (108 to 135 atoms): 58 to 250 s each on 16 vCPUs (AMD EPYC, Intel Xeon).", "r²SCAN+rVV10 single point in our DFT code, with a search for lower electronic states, 15 runs (108 to 135 atoms): 65 to 388 s each on 16 vCPUs (AMD EPYC, Intel Xeon, Intel Xeon 6975P-C).", "r²SCAN+rVV10 relaxation of a molecule in our DFT code, with the learned potential PET-MAD choosing the steps (37 atoms): 97 s on 16 vCPUs (AMD EPYC).", "r²SCAN+rVV10 single point of a molecule in our DFT code, with a search for lower electronic states (37 atoms): 53 s on 16 vCPUs (AMD EPYC).", "search for the step's paths with the learned potential PET-MAD and D3(BJ) (135 atoms): 5,629 s on 16 vCPUs (AMD EPYC).", "searches for saddles and their ends with a learned potential, and not DFT, 3 runs (135 atoms): 35 to 301 s each on one shared H100.", "turning groups about their bonds, with no energies: 3 s on 4 vCPUs (AMD EPYC).", "r²SCAN+rVV10 search for saddles and their ends in our DFT code, with the learned potential PET-MAD choosing the steps (135 atoms): 2,295 s on 16 vCPUs (AMD EPYC).", "r²SCAN+rVV10 relaxation of a molecule in our DFT code, with the learned potential PET-MAD choosing the steps, 2 runs (10 atoms): 24 to 50 s each on 8 vCPUs (AMD EPYC, Intel Xeon).", "r²SCAN+rVV10 single point of a molecule in our DFT code, with a search for lower electronic states, 2 runs (10 atoms): 23 to 69 s each on 8 vCPUs (AMD EPYC, Intel Xeon).", "rev-vdW-DF2 single point of a molecule in our DFT code, with a search for lower electronic states (10 atoms): 28 s on 8 vCPUs (Intel Xeon).", "RPBE single point of a molecule in our DFT code, with a search for lower electronic states (10 atoms): 17 s on 8 vCPUs (Intel Xeon).", "HSE06-D3(BJ) single point of a molecule in our DFT code, with a search for lower electronic states (10 atoms): 27 s on 8 vCPUs (Intel Xeon).", "ωB97M-V single point of a molecule in our DFT code, with a search for lower electronic states (10 atoms): 88 s on 8 vCPUs (Intel Xeon).", "rev-vdW-DF2 single point in our DFT code, with a search for lower electronic states (135 atoms): 130 s on 16 vCPUs (Intel Xeon).", "RPBE single point in our DFT code, with a search for lower electronic states (135 atoms): 68 s on 16 vCPUs (Intel Xeon).", "HSE06-D3(BJ) single point in our DFT code, with a search for lower electronic states (135 atoms): 564 s on 16 vCPUs (Intel Xeon).", "ωB97M-V single point in our DFT code, with a search for lower electronic states (135 atoms): 1,632 s on 16 vCPUs (Intel Xeon).", "rev-vdW-DF2 single points on 3 structures in our DFT code, with a search for lower electronic states (135 atoms): 435 s on 16 vCPUs (Intel Xeon).", "RPBE single points on 3 structures in our DFT code, with a search for lower electronic states (135 atoms): 363 s on 16 vCPUs (Intel Xeon).", "HSE06-D3(BJ) single points on 3 structures in our DFT code, with a search for lower electronic states (135 atoms): 1,528 s on 16 vCPUs (Intel Xeon).", "ωB97M-V single points on 3 structures in our DFT code, with a search for lower electronic states (135 atoms): 4,190 s on 16 vCPUs (Intel Xeon).", "r²SCAN+rVV10 force constants by finite differences in our DFT code, 4 runs (125 to 135 atoms): 1,409 to 6,959 s each on 16 vCPUs (AMD EPYC, Intel Xeon).", "r²SCAN+rVV10 force constants by finite differences in our DFT code (10 atoms): 399 s on 8 vCPUs (Intel Xeon)."]}